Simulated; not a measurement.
{"title": "Diffusion of C through ordered TiTaN₂, as an interstitial", "series": ["C in conducting nitrides, between the sites", "Light impurities in ordered TiTaN₂, between the sites"], "method": "Plane-wave PAW DFT in VASP 6.6.1, in a neutral periodic cell of the ideal crystal, of fixed size, with no spin–orbit coupling. The supercells have no spin, though PBEsol tested the guest's main structures for a moment. The learned potentials PET-OMat-S 1.0 and PET-MAD-S 1.6 proposed structures and shaped the optimiser's steps, and give none of the values. r²SCAN relaxed them with quicker settings: a coarse 2×2×2 k-mesh, a smearing of 0.2 eV, a cutoff of 400 eV, and softer PAW datasets, some with fewer semicore shells. Those also gave the guest's force constants, by central differences with the host held still. Its final energies are single points at 500 eV, with the recommended or harder datasets, on a 5×5×5 mesh in the coarse mesh's density (Harris's energy), extrapolated from a smearing of 0.1 eV to none. For those each structure was given any symmetry that it had within 0.1 Å, and stretched to those datasets' lattice, which was relaxed at 800 eV. r²SCAN+rVV10, PBEsol and RPBE gave single points at those structures on the coarse mesh, stretched to each one's own lattice (for r²SCAN+rVV10 only to first order, by the pressure), and take r²SCAN's correction for the mesh and its force constants. Each relaxed its own gases and elements.", "search": "Between them the potentials found 74 forms and tried 265 paths. r²SCAN's runs on those that could matter numbered 118 for single points, 3 for relaxations and 17 for searches for saddles. Each new saddle that converged was followed down to its ends. Twenty random cases were searched again, harder and from another seed but with the same potentials. They gave no path that was over 0.02 eV (1%) lower. The guest may push out a host atom that stays near, but the crystal has no other defect. In a real film, grain boundaries are often much faster than the lattice.", "definitions": "A migration barrier is the highest saddle of the lowest path found on which the guest can travel without end in those directions, over its lowest form. Directions are on the conventional cell's three axes. The diffusivity is a lone interstitial's, from harmonic transition-state theory for each hop found, summed over the crystal's network of them. It counts only the guest's own vibrations, and leaves out the host's, tunnelling, recrossing, expansion, melting and changes of phase. The theory fails where a barrier is under a few kT, and an error of 0.1 eV is 0.75 decades at 400 °C. The activation energy and D₀ are those of the tangent to ln D against 1/kT. The permeability is the interstitials' steady flux times a film's thickness, with 1 bar of each named gas on one side and no guest on the other. It assumes a dilute solution, surfaces in equilibrium with the gases, and that no compound of the guest forms, so under a reactive gas it's only a coefficient, to be scaled down to the guest's real activity. A relaxation volume is the defect's swelling of the crystal at a fixed shape: the rise in the cell's pressure times its volume, over the bulk modulus for an even scaling of the perfect crystal. A free crystal's can differ much where the crystal is anisotropic or its atoms shift under pressure, and a small one even in sign. The strain energy is roughly what the even swelling would release, and hasn't been taken off.", "known_errors": "The main method was set against measurements of B, C, N or O in compounds: 1 of its activation energies was off by 8% (0.17 eV too high). That had too few cases for a verdict. Any other quantity here is unchecked. In tests, a still finer mesh moved barriers by up to 0.04 eV (3%) in eight cases, harder datasets at 600 eV by up to 0.01 eV (1%) in six, and a self-consistent density by as much in five. The fine mesh's own correction can be 0.2 eV (about 10%), so the path that the coarse one chose may not be quite the lowest. The cell's size wasn't tested. Relaxation volumes come from the coarse mesh, and were up to 12% off for five interstitials, and probably about 20% for copper's vacancy, though one doubtful test gave 50%. A hop that seemed to lie well under the highest had only one single point, which can miss its top.", "doubts": ["Some of these results are doubtful; see the notes after them."], "host": {"name": "ordered TiTaN₂", "structure": "rock salt with its two metals in the γ-LiFeO₂ order, as a model of the random alloy", "space_group": "I4_1/amd (141)", "r²SCAN lattice constants, Å": [4.325, 4.325, 8.662], "r²SCAN bulk modulus, under a uniform stretch with no relaxation, GPa": 323, "supercell": "128 sites, about 12 Å or more from their images", "formation energy, eV per atom": {"r²SCAN": -1.48, "r²SCAN+rVV10": -1.56, "PBEsol": -1.53, "RPBE": -1.12}, "r²SCAN mean Bader charges, e": {"Ti": 1.72, "Ta": 2.0, "N": -1.86}}, "traps": "In r²SCAN, the N vacancy binds this guest by 4.87 eV. In r²SCAN, the Ti vacancy binds this guest by 0.21 eV. That vacancy isn't a plain one: with the guest a host atom leaves its site. With vacancies in equilibrium, r²SCAN has at most about 10^-23 of the guests as interstitials at 400 °C. So a measured diffusivity would be that much lower, unless the guest moves faster with vacancies, which wasn't calculated. Such traps lower the effective diffusivity, but not the steady permeation by interstitials.", "values": {"migration barrier within the (0 0 1) plane, eV": {"static": {"r²SCAN": 2.09, "r²SCAN+rVV10": 2.09, "PBEsol": 1.97, "RPBE": 1.95}, "with zero-point energies": {"r²SCAN": 2.06, "r²SCAN+rVV10": 2.06, "PBEsol": 1.95, "RPBE": 1.92}}, "migration barrier in all three dimensions, eV": {"static": {"r²SCAN": 2.19, "r²SCAN+rVV10": 2.21, "PBEsol": 2.15, "RPBE": 2.05}, "with zero-point energies": {"r²SCAN": 2.17, "r²SCAN+rVV10": 2.19, "PBEsol": 2.12, "RPBE": 2.03}}, "agreement": "r²SCAN, r²SCAN+rVV10, PBEsol and RPBE put the lowest static barrier from 1.95 to 2.09 eV, a spread of 7% of r²SCAN's value.", "directions": "At its barrier, travel within the (0 0 1) plane is by separate channels or layers that run different ways, and one guest keeps to one of them. They meet 2.19 eV over the lowest form, in r²SCAN with the quicker settings.", "diffusivity in the fastest direction": {"direction, in r²SCAN at 400 °C": "within the (0 0 1) plane", "log₁₀ D, with D in m²/s": {"100 °C": {"r²SCAN": -34.6, "r²SCAN+rVV10": -34.8, "PBEsol": -33.4, "RPBE": -32.9}, "400 °C": {"r²SCAN": -22.3, "r²SCAN+rVV10": -22.3, "PBEsol": -21.6, "RPBE": -21.3}, "800 °C": {"r²SCAN": -16.6, "r²SCAN+rVV10": -16.6, "PBEsol": -16.2, "RPBE": -16.0}}, "activation energy at 400 °C, eV": {"r²SCAN": 2.05, "r²SCAN+rVV10": 2.06, "PBEsol": 1.95, "RPBE": 1.92}, "log₁₀ D₀ at 400 °C, with D₀ in m²/s": {"r²SCAN": -6.9, "r²SCAN+rVV10": -6.9, "PBEsol": -7.0, "RPBE": -6.9}}, "diffusivity in the slowest direction": {"direction, in r²SCAN at 400 °C": "along [0 0 1]", "log₁₀ D, with D in m²/s": {"100 °C": {"r²SCAN": -35.8, "r²SCAN+rVV10": -36.1, "PBEsol": -35.5, "RPBE": -34.1}, "400 °C": {"r²SCAN": -22.8, "r²SCAN+rVV10": -22.9, "PBEsol": -22.6, "RPBE": -21.9}, "800 °C": {"r²SCAN": -16.9, "r²SCAN+rVV10": -16.9, "PBEsol": -16.7, "RPBE": -16.3}}, "activation energy at 400 °C, eV": {"r²SCAN": 2.15, "r²SCAN+rVV10": 2.17, "PBEsol": 2.12, "RPBE": 2.01}, "log₁₀ D₀ at 400 °C, with D₀ in m²/s": {"r²SCAN": -6.7, "r²SCAN+rVV10": -6.7, "PBEsol": -6.7, "RPBE": -6.8}}, "log₁₀ of the permeability in the fastest direction, in atoms m⁻¹ s⁻¹": {"under CH₄ and H₂": {"100 °C": {"r²SCAN": -65.2, "r²SCAN+rVV10": -64.8, "PBEsol": -73.2, "RPBE": -66.6}, "400 °C": {"r²SCAN": -23.9, "r²SCAN+rVV10": -23.7, "PBEsol": -28.3, "RPBE": -24.7}, "800 °C": {"r²SCAN": -4.5, "r²SCAN+rVV10": -4.3, "PBEsol": -7.3, "RPBE": -5.0}}}}, "the lowest form, in r²SCAN": {"form": "The guest is on a site of N, 0.02 Å from its centre. Site with no atom of its own within 0.7 Å: N (3.0 Å from the guest). An atom of N (3.1 Å from the guest) lies off the sites, or shares one. An atom of N (3.1 Å from the guest) lies off the sites, or shares one.", "guest's nearest atoms' distances, Å": {"Ti": [2.07, 2.12, 2.13], "Ta": [2.09, 2.09, 2.15]}, "guest's Bader charge, e": -2.06, "guest's Bader volume, Å³": 11.1, "quanta of the guest's vibrations, meV": [74, 84, 97], "relaxation volume, Å³": 11.7, "strain energy of the fixed cell, eV": 0.11, "atoms around the guest (x y z from it, Å)": "Ti 0.24 0.00 2.06; Ta -0.03 2.09 -0.02; Ta -0.03 -2.09 -0.02; Ti 2.12 0.00 -0.04; Ti -2.11 0.00 -0.28; Ta 0.05 0.00 -2.15; N -1.67 0.00 2.58; N 2.17 2.17 -0.09; N 2.17 -2.17 -0.09; N 0.06 -2.18 2.17; N 0.06 2.18 2.17; N -2.19 -2.18 -0.12; N -2.19 2.18 -0.12; N 0.00 2.17 -2.24; N 0.00 -2.17 -2.24; N -2.67 0.00 1.63; N 2.20 0.00 -2.22; N 2.28 0.00 2.14; N -2.15 0.00 -2.30"}, "the highest saddle for travel in all three dimensions, in r²SCAN": {"on a hop in which": "the guest moves 1.06 Å", "form": "The guest lies 1.24 Å from the nearest site, which is one of N.", "guest's nearest atoms' distances, Å": {"N": [1.78, 1.91], "Ti": [1.91], "Ta": [1.98, 2.16, 2.16]}, "guest's Bader charge, e": -0.98, "guest's Bader volume, Å³": 7.9, "quanta of the guest's vibrations across the path, meV": [81, 125], "relaxation volume, Å³": 12.9, "strain energy of the fixed cell, eV": 0.13, "atoms around the guest (x y z from it, Å)": "N 1.23 0.00 -1.29; N -1.39 0.00 1.31; Ti 1.57 0.03 1.08; Ta -1.15 -0.01 -1.61; Ta -0.77 -1.88 0.74; Ta -0.78 1.88 0.73; N 1.36 -2.20 0.80; N 1.35 2.22 0.80; N -0.90 -2.20 -1.42; N -0.89 2.20 -1.42; Ti 1.31 2.24 -1.37; Ti 1.31 -2.25 -1.37; Ti -0.80 0.00 3.15; Ti -3.26 -0.01 0.78; N 1.39 -0.02 3.07; N -3.18 -0.01 -1.40"}, "path": {"about": "These hops can be repeated without end, with any steps between forms that differ by under 0.35 Å, which are taken to have no barrier and aren't listed. Energies here are r²SCAN's with the quicker settings, which can be 0.1 eV or more off, over form A, which is the lowest. A form with no energy wasn't fully relaxed in DFT, and its shape may be a learned potential's.", "forms": {"A": {"energy, eV": 0.0, "form": "The guest is on a site of N, 0.02 Å from its centre. Site with no atom of its own within 0.7 Å: N (3.0 Å from the guest). An atom of N (3.1 Å from the guest) lies off the sites, or shares one. An atom of N (3.1 Å from the guest) lies off the sites, or shares one.", "guest's nearest atoms' distances, Å": {"Ti": [2.07, 2.12, 2.13], "Ta": [2.09, 2.09, 2.15]}}, "B": {"energy, eV": null, "form": "The guest is on a site of N, 0.03 Å from its centre. An atom of N (3.4 Å from the guest) lies off the sites, or shares one.", "guest's nearest atoms' distances, Å": {"Ti": [2.07, 2.11, 2.11], "Ta": [2.13, 2.13, 2.17]}}, "C": {"energy, eV": null, "form": "The guest is on a site of N, 0.03 Å from its centre. An atom of N (3.7 Å from the guest) lies off the sites, or shares one.", "guest's nearest atoms' distances, Å": {"Ti": [2.07, 2.1, 2.1], "Ta": [2.13, 2.15, 2.15]}}, "D": {"energy, eV": null, "form": "The guest is on a site of N, 0.04 Å from its centre. Site with no atom of its own within 0.7 Å: N (3.0 Å from the guest). An atom of N (3.1 Å from the guest) lies off the sites, or shares one. An atom of N (3.1 Å from the guest) lies off the sites, or shares one.", "guest's nearest atoms' distances, Å": {"Ti": [2.07, 2.11, 2.13], "Ta": [2.12, 2.13, 2.14]}}, "E": {"energy, eV": 0.12, "form": "The guest is on a site of N, 0.02 Å from its centre. Site with no atom of its own within 0.7 Å: N (3.1 Å from the guest). An atom of N (2.9 Å from the guest) lies off the sites, or shares one. An atom of N (3.4 Å from the guest) lies off the sites, or shares one.", "guest's nearest atoms' distances, Å": {"Ti": [2.08, 2.1, 2.12], "Ta": [2.11, 2.12, 2.15]}}, "F": {"energy, eV": null, "form": "The guest is on a site of N, 0.04 Å from its centre. Site with no atom of its own within 0.7 Å: N (3.1 Å from the guest). An atom of N (2.8 Å from the guest) lies off the sites, or shares one. An atom of N (3.5 Å from the guest) lies off the sites, or shares one.", "guest's nearest atoms' distances, Å": {"Ti": [2.07, 2.1, 2.11], "Ta": [2.14, 2.14, 2.16]}}, "G": {"energy, eV": null, "form": "The guest is on a site of N, 0.26 Å from its centre. An atom of N (2.0 Å from the guest) lies off the sites, or shares one.", "guest's nearest atoms' distances, Å": {"Ti": [2.0, 2.29, 2.34], "N": [2.02], "Ta": [2.07, 2.07, 2.29]}}, "H": {"energy, eV": null, "form": "The guest is on a site of N, 0.04 Å from its centre. An atom of N (1.4 Å from the guest) lies off the sites, or shares one.", "guest's nearest atoms' distances, Å": {"N": [1.41]}}, "I": {"energy, eV": null, "form": "The guest is on a site of N, 0.46 Å from its centre. Site with no atom of its own within 0.7 Å: N (0.5 Å from the guest). An atom of N (1.3 Å from the guest) lies off the sites, or shares one.", "guest's nearest atoms' distances, Å": {"N": [1.34]}}, "J": {"energy, eV": null, "form": "The guest is on a site of N, 0.52 Å from its centre. Site with no atom of its own within 0.7 Å: N (0.5 Å from the guest). An atom of N (1.4 Å from the guest) lies off the sites, or shares one.", "guest's nearest atoms' distances, Å": {"N": [1.35]}}, "K": {"energy, eV": null, "form": "The guest is on a site of N, 0.37 Å from its centre. An atom of N (1.4 Å from the guest) lies off the sites, or shares one.", "guest's nearest atoms' distances, Å": {"N": [1.35]}}, "L": {"energy, eV": null, "form": "The guest is on a site of N, 0.59 Å from its centre. Site with no atom of its own within 0.7 Å: N (0.6 Å from the guest). An atom of N (1.4 Å from the guest) lies off the sites, or shares one.", "guest's nearest atoms' distances, Å": {"N": [1.36]}}, "M": {"energy, eV": null, "form": "The guest lies 1.51 Å from the nearest site, which is one of N. Site with no atom of its own within 0.7 Å: N (1.5 Å from the guest). An atom of N (2.2 Å from the guest) lies off the sites, or shares one.", "guest's nearest atoms' distances, Å": {"N": [1.45]}}}, "hops": [{"from": "A", "to": "B", "top, eV": null, "note": "No saddle was shown to join these forms. The path is a learned potential's or a straight one, which DFT checked only by single points."}, {"from": "B", "to": "C", "top, eV": null, "note": "No saddle was shown to join these forms. The path is a learned potential's or a straight one, which DFT checked only by single points."}, {"from": "C", "to": "D", "in which": "an atom of N moves 1.32 Å", "top, eV": 1.38}, {"from": "D", "to": "E", "top, eV": null, "note": "No saddle was shown to join these forms. The path is a learned potential's or a straight one, which DFT checked only by single points."}, {"from": "E", "to": "F", "top, eV": null, "note": "No saddle was shown to join these forms. The path is a learned potential's or a straight one, which DFT checked only by single points."}, {"from": "F", "to": "G", "in which": "an atom of N moves 1.5 Å", "top, eV": 1.78}, {"from": "G", "to": "H", "top, eV": null, "note": "No saddle was shown to join these forms. The path is a learned potential's or a straight one, which DFT checked only by single points."}, {"from": "H", "to": "I", "top, eV": null, "note": "No saddle was shown to join these forms. The path is a learned potential's or a straight one, which DFT checked only by single points."}, {"from": "I", "to": "H", "top, eV": null, "note": "No saddle was shown to join these forms. The path is a learned potential's or a straight one, which DFT checked only by single points."}, {"from": "H", "to": "J", "top, eV": null, "note": "No saddle was shown to join these forms. The path is a learned potential's or a straight one, which DFT checked only by single points."}, {"from": "J", "to": "K", "top, eV": null, "note": "No saddle was shown to join these forms. The path is a learned potential's or a straight one, which DFT checked only by single points."}, {"from": "K", "to": "L", "top, eV": null, "note": "No saddle was shown to join these forms. The path is a learned potential's or a straight one, which DFT checked only by single points."}, {"from": "L", "to": "M", "in which": "the guest moves 0.92 Å", "top, eV": 1.92}, {"from": "M", "to": "L", "top, eV": null, "note": "No saddle was shown to join these forms. The path is a learned potential's or a straight one, which DFT checked only by single points."}, {"from": "L", "to": "K", "top, eV": null, "note": "No saddle was shown to join these forms. The path is a learned potential's or a straight one, which DFT checked only by single points."}, {"from": "K", "to": "J", "top, eV": null, "note": "No saddle was shown to join these forms. The path is a learned potential's or a straight one, which DFT checked only by single points."}, {"from": "J", "to": "H", "top, eV": null, "note": "No saddle was shown to join these forms. The path is a learned potential's or a straight one, which DFT checked only by single points."}, {"from": "H", "to": "G", "top, eV": null, "note": "No saddle was shown to join these forms. The path is a learned potential's or a straight one, which DFT checked only by single points."}, {"from": "G", "to": "F", "in which": "an atom of N moves 1.5 Å", "top, eV": 1.78}, {"from": "F", "to": "E", "top, eV": null, "note": "No saddle was shown to join these forms. The path is a learned potential's or a straight one, which DFT checked only by single points."}, {"from": "E", "to": "D", "top, eV": null, "note": "No saddle was shown to join these forms. The path is a learned potential's or a straight one, which DFT checked only by single points."}, {"from": "D", "to": "C", "in which": "an atom of N moves 1.32 Å", "top, eV": 1.38}, {"from": "C", "to": "B", "top, eV": null, "note": "No saddle was shown to join these forms. The path is a learned potential's or a straight one, which DFT checked only by single points."}, {"from": "B", "to": "A", "top, eV": null, "note": "No saddle was shown to join these forms. The path is a learned potential's or a straight one, which DFT checked only by single points."}]}, "notes_on_the_results": {"doubts": ["In r²SCAN, vacancies of all its elements, in the crystal's own proportions, cost only -0.56 eV each. So the real crystal is probably full of them, and the ideal one may describe it poorly.", "The hop that limits travel within the (0 0 1) plane has no final energy, so that barrier is rougher.", "The barrier rests on a hop that DFT checked only by single points, as no descent from a saddle confirmed it. Without that hop the quicker settings give 2.19 eV, in place of 1.98.", "A hop for a further direction lies only a little under the highest by a single point, and its saddle wasn't converged, so that barrier might be higher."]}, "run_times": ["a perfect crystal, relaxed in r²SCAN in VASP, 5 runs (1 to 8 atoms): 60 to 2,772 s each on 32 vCPUs (AMD EPYC, Intel Xeon).", "a perfect crystal, relaxed in PBEsol in VASP, 4 runs (1 to 8 atoms): 49 to 1,221 s each on 32 vCPUs (AMD EPYC, Intel Xeon).", "a perfect crystal, relaxed in RPBE in VASP, 4 runs (1 to 8 atoms): 35 to 1,261 s each on 32 vCPUs (AMD EPYC, Intel Xeon).", "a perfect crystal, relaxed in r²SCAN+rVV10 in VASP, 4 runs (1 to 8 atoms): 68 to 1,289 s each on 32 vCPUs (AMD EPYC).", "a reference gas, relaxed in r²SCAN in VASP, with its vibrations, 3 runs (2 to 5 atoms): 197 to 443 s each on 16 vCPUs (AMD EPYC).", "a reference gas, relaxed in PBEsol in VASP, with its vibrations, 3 runs (2 to 5 atoms): 131 to 223 s each on 16 vCPUs (AMD EPYC).", "a reference gas, relaxed in RPBE in VASP, with its vibrations, 3 runs (2 to 5 atoms): 90 to 269 s each on 16 vCPUs (AMD EPYC, Intel Xeon).", "a reference gas, relaxed in r²SCAN+rVV10 in VASP, with its vibrations, 3 runs (2 to 5 atoms): 550 to 2,214 s each on 16 vCPUs (AMD EPYC).", "single points in r²SCAN and r²SCAN+rVV10 in VASP, with Bader charges by critic2, and r²SCAN's levels on the fine mesh, 8 runs (128 to 129 atoms): 5,234 to 12,066 s each on 32 vCPUs (AMD EPYC, Intel Xeon).", "a PBEsol single point in VASP, on the coarse mesh, 8 runs (128 to 129 atoms): 917 to 1,618 s each on 16 vCPUs (AMD EPYC, Intel Xeon).", "a RPBE single point in VASP, on the coarse mesh, 8 runs (128 to 129 atoms): 1,077 to 2,076 s each on 16 vCPUs (AMD EPYC).", "a search for forms and paths with the learned potential PET-OMat-S 1.0, which only proposes structures (129 atoms): 2,480 s on 8 vCPUs (Intel Xeon).", "a search for forms and paths with the learned potential PET-MAD-S 1.6, which only proposes structures (129 atoms): 6,559 s on 8 vCPUs (AMD EPYC).", "the choice of the next runs, with any further paths from the learned potential PET-OMat-S 1.0, 11 runs: 5 to 303 s each on 4 vCPUs (AMD EPYC, Intel Xeon).", "a r²SCAN single point in VASP, to screen a proposed structure, 118 runs (129 atoms): 550 to 1,725 s each on 16 vCPUs (AMD EPYC, Intel Xeon).", "a r²SCAN relaxation in VASP, with the guest's force constants, 3 runs (129 atoms): 4,893 to 5,450 s each on 32 vCPUs (AMD EPYC).", "a r²SCAN search for a saddle in VASP, with the guest's force constants and a descent to its ends, 13 runs (129 atoms): 2,666 to 26,073 s each on 32 vCPUs (AMD EPYC, Intel Xeon).", "a r²SCAN search for a saddle in VASP, from an elastic band, with the guest's force constants and a descent to its ends, 4 runs (129 atoms): 8,460 to 28,069 s each on 32 vCPUs (AMD EPYC, Intel Xeon).", "the choice of the next runs, with any further paths from the learned potential PET-OMat-S 1.0, 5 runs: 10 to 522 s each on 16 vCPUs (AMD EPYC 9755, Intel Xeon 6975P-C).", "PBEsol single points in VASP, with and without spin, 2 runs (129 atoms): 1,963 to 2,633 s each on 16 vCPUs (AMD EPYC)."]}